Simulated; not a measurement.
{"subject": "In₂O₃ with Pb on 1.56% of the In sites (4.8×10²⁰ cm⁻³)", "series": ["Dopants on 1.56% of the In sites of In₂O₃ (4.8×10²⁰ cm⁻³)", "Pb on In in In₂O₃"], "host": {"name": "In₂O₃", "space_group": "Ia-3", "conventional_vectors_ang": {"a": [0.0, 0.0, -10.157], "b": [0.0, 10.157, 0.0], "c": [10.157, 0.0, 0.0]}, "about": "Its lattice was relaxed beforehand in our DFT code, with r²SCAN.", "conduction_edge_at": "Γ", "valence_edge_at": "0.19 of the way from Γ to H"}, "cell": {"about": "One neutral dopant in a periodic cell with the undoped lattice, so the dopants form an ordered array, all of them substitutional, with no pairs, clusters or compensating defects. It doesn't show whether so much can be dissolved, or how much of it would be active in a real sample. In particular, one neutral dopant can't form a negative DX centre by taking another's electron.", "formula": "In63O96Pb", "nearest_dopants_apart_ang": 14.4, "vectors_ang": [[0.0, 10.157, 10.157], [10.157, 0.0, 10.157], [10.157, 10.157, 0.0]]}, "structure": {"method": "r²SCAN in VASP 6.6.1 (our patched build), on a k-mesh of 3×3×3, through Γ, with our own optimiser. PBEsol first relaxed 12 starts with no symmetry in a cell of 80 atoms: the dopant on each of the 2 distinct sites, and on the best one or two, with its neighbours moved out or in, with a bond broken in either of two ways, and shaken. r²SCAN then relaxed the lowest few there, each with the symmetry that it nearly had, and the best once more with no symmetry and a bond stretched. The lowest, and up to three others that might be lower at this concentration, were then relaxed in this cell. A form with less symmetry is taken only if it's lower by about 0.03 eV. In r²SCAN, a dopant whose valence differs from the replaced atom's began with a moment, and unless one is given lost it, or was lower without it. A hybrid's own relaxation, which wasn't run, might trap a carrier that this leaves free.", "site": "In 24d, beside 6 O", "point_group": "2", "keeps_the_site's_symmetry": true, "dopant's_move_ang": 0.01, "bonds_ang": ["O 2.162", "O 2.162", "O 2.231", "O 2.231", "O 2.256", "O 2.256"], "the_replaced_atom's_bonds_ang": ["O 2.135", "O 2.135", "O 2.205", "O 2.205", "O 2.228", "O 2.228"], "atoms_near_the_dopant_ang": ["Pb 0.000 0.000 0.000", "O -1.558 -0.981 -1.134", "O -1.558 0.981 1.133", "O 0.794 1.345 -1.592", "O 0.794 -1.345 1.592", "O 1.235 -1.451 -1.207", "O 1.235 1.451 1.207", "In 2.224 0.008 2.563", "In 2.224 -0.008 -2.563", "In 2.224 -2.561 0.353", "In 2.224 2.561 -0.353", "In -0.353 -2.224 -2.576", "In -0.353 2.223 2.576", "O 3.533 0.965 -1.116", "O 3.533 -0.966 1.116", "In -2.905 0.002 -2.563", "In -2.905 -0.002 2.563", "In -0.348 2.899 -2.552", "In -0.348 -2.899 2.552", "In -2.904 -2.564 -0.335", "In -2.904 2.563 0.335", "O -1.454 1.340 -3.500", "O -1.454 -1.340 3.500", "O 0.858 -0.975 -3.957", "O 0.858 0.975 3.957"], "other_forms": [{"energy_over_it_eV": 0.05, "site": "In 8b, beside 6 O", "point_group": "-3", "keeps_the_site's_symmetry": true, "dopant's_move_ang": 0.0, "bonds_ang": ["O 2.212", "O 2.212", "O 2.212", "O 2.212", "O 2.212", "O 2.212"]}], "notes": ["Another site or form lies close, and the other methods might prefer it."]}, "lattice_strain": {"method": "r²SCAN in VASP 6.6.1 (our patched build): the doped cell's stress, less the undoped cell's and corrected for the plane waves' cutoff and the forces left on its atoms, over the host's stiffness. This is the strain that would free the cell, to first order, averaged over the dopant's orientations. It includes the free carriers' own effect. The bands below are at the undoped lattice, and the gap's further change is the undoped host's under this strain, in r²SCAN.", "known_error": "Against measured lattices, for 17 dopants in Si, Ge, diamond, GaAs, GaSb and two oxides, the median error in the strain over the dopants' density was 0.25 Å³, or 9%, with every sign right, which passed our check. In those oxides, Nb's in SrTiO₃ was 1% too large, and Sn's in In₂O₃ 37% too small. It has no layered host.", "mean_linear_strain_percent": 0.13, "linear_strain_over_the_dopants'_density_ang3": 2.73, "gap's_further_change_eV": -0.022}, "bands": {"method": "Each method is a self-consistent run in VASP 6.6.1 (our patched build) on the structure above, with a Gaussian smearing of 0.08 eV and no spin–orbit coupling. Our own script unfolds its orbitals by projecting them on the host's Bloch states. A doped cell's band edge is where most of the weight of the host's edge state has gone, so the dopant's own states may lie in the gap beyond it. Where the dopant splits degenerate states, an edge or valley is the mean of those that fold onto one k-point of the cell. Changes are from the same cell with no dopant, and an edge's own shift is against the mean potential at the cores of the host's atoms beyond the dopant's neighbours. A share on an atom is that of the weight within all the atoms' spheres. Carriers count as free where over half of their orbital (or 35%, if that gives a whole number of them) lies on the host's few states nearest the edge, or nearly all on its nearest dozen, and the edge itself holds some. Two filled orbitals that share one such state evenly count as one. The plane waves reach 430 eV, with the PAW files In_d_GW, O_GW and Pb_d_GW. The undoped host's Fermi surface for that many carriers comes from fine k-meshes of its primitive cell, in the same method, at 0 K, and gives the rigid bands' values. The unfolded band's shift and slope at one pair of k-points then give the values with the dopant, and those with the same carriers in a uniform background in its place. Those points lie away from the array's Bragg planes, on HSE06's surface for the nearest of 0.5, 1, 2 or 3 carriers in the cell. An ordered array also slows an orbital just by mixing in the host's states that it folds nearby, as a random alloy wouldn't. So the slope is divided by that which the same mixture of up to 14 of the nearest would have in the rigid bands. The Fermi level and the edges keep the array's repulsion between those states, except among nearly level ones, whose mean is taken. The optical mass is ne²/ε₀ωp², with ωp unscreened, so a measured plasma edge lies lower by about √ε∞. It has no enhancement by phonons. None of these functionals has the carriers' dynamical screening, which narrows a real doped crystal's gap, and only the hybrid has part of their exchange. The absorption edge is the lowest vertical transition that the carriers don't block, whether or not it's allowed, with no excitons or band tails. The band that holds no carriers is taken to shift as its edge does.", "known_error": "The masses missed our check against measured plasma energies: for 10 pairs of host and dopant, HSE06's median error was 32%, and the meta-GGAs' 19 to 34%. In HSE06, Mo in In₂O₃ got no mass, and counts as a miss. P in Ge was within 1%, Sn in In₂O₃ about 10% too light, C in GaAs 45% too heavy, and Nb in SrTiO₃ 65% too light. Two labs' masses for Al in ZnO themselves differ by a factor of 1.8. The rise of the absorption edge, or of the Fermi level over the valence edge, missed our check: for 10 donors in oxides and GaN, HSE06's was always above the measured one, by a median of 0.24 eV, or 82%, and the meta-GGAs' by 0.23 to 0.29 eV. It had the right order in 39 of the 41 pairs of one lab's samples that differ by over 0.05 eV. The gap's narrowing by carriers missed our check: for Si in β-Ga₂O₃ and Zn in GaAs, HSE06 gave only about 12% of that inferred from measurements, and the meta-GGAs about 5%. Which of a dopant's carriers are bound, and its own levels, weren't checked against measurements, and one dopant in a cell can't be a mixture of charge states. Mo on 6.25% of In₂O₃'s In sites has no free electrons here in HSE06, though measured Mo-doped films have 2 to 5×10²⁰ cm⁻³. In our tests on F in ZnO and Al in Si, a cutoff of 620 eV with finer grids moved the meta-GGAs' change of gap, Fermi level and mass by at most 1%. For Al in 54 atoms of Si, a finer k-mesh moved HSE06's by 3%, 1% and under 1%. The array's shape matters. For 147 dopants in two shapes of cell, scaled to one concentration, r²SCAN's change of gap differed by a median of 0.012 eV (28% of it), and for one in ten by over 0.04 eV, or more than its own size. Between two shapes of cell, for 120 donors and acceptors in r²SCAN, the dopant's effect on the Fermi level differed by a median of 0.006 eV (2% of its depth), and for one in ten by over 0.04 eV (9%). Its effect on the mass differed by under 4% of the mass for nine in ten. ", "r²SCAN, a meta-GGA": {"k_mesh": "3×3×3, through Γ", "spin": "It was run without spin.", "outcome": "Each dopant gives 1 free electron to the host's conduction band, or 4.8×10²⁰ cm⁻³.", "undoped_gap_eV": 1.647, "gap_change_eV": -0.127, "conduction_edge": {"shift_eV": -0.146, "weight_kept_percent": 93, "on_the_dopant_percent": 5.6}, "valence_edge": {"shift_eV": -0.019, "weight_kept_percent": 99, "on_the_dopant_percent": 0.0}, "free_electrons": {"with_the_dopant": {"fermi_level_above_the_conduction_edge_eV": 0.719, "fermi_level_above_the_valence_edge_eV": 2.239, "absorption_edge's_rise_eV": 0.596, "optical_mass_in_electron_masses": 0.426, "unscreened_plasma_energy_eV": 1.24}, "undoped_in_a_uniform_background": {"gap_change_eV": -0.009, "fermi_level_above_the_conduction_edge_eV": 0.846, "absorption_edge's_rise_eV": 0.842, "optical_mass_in_electron_masses": 0.328, "unscreened_plasma_energy_eV": 1.42}, "undoped_with_rigid_bands": {"fermi_level_above_the_conduction_edge_eV": 0.845, "absorption_edge's_rise_eV": 0.849, "optical_mass_in_electron_masses": 0.329, "unscreened_plasma_energy_eV": 1.42, "states_at_the_fermi_level_per_eV_cm3": 1.1e+21}, "rigid_bands'_change_with_spin_orbit_coupling": {"fermi_level's_depth_eV": -0.001, "optical_mass_percent": 0}}, "band_at_the_fermi_surface": {"slope_over_the_undoped_band's": 0.77, "with_only_the_seven_nearest_put_down_to_the_array": 0.78, "with_the_array's_own_slowing": 0.62, "weight_kept_percent": 61, "on_the_dopant_percent": 17.0, "mostly_in_its_shell": "s", "on_the_replaced_atom_when_undoped_percent": 0.9}, "notes": ["The dopant's effect on the Fermi level's depth is uncertain. Against the uniform background it's -0.13 eV by the sampled k-points, but -0.07 eV by the two cells' own k-meshes, of a depth of 0.72 eV.", "The mass with the dopant is rough, and may change much with the cell, since the band keeps only 61% of its weight at the sampled k-points."]}, "TASK, a meta-GGA made for band gaps": {"k_mesh": "3×3×3, through Γ", "spin": "It was run without spin.", "outcome": "The dopant mixes so strongly with the host's conduction band that its electrons are neither clearly free nor clearly bound, so they are given no number, Fermi level or mass.", "undoped_gap_eV": 2.666, "conduction_edge": {"note": "It isn't well defined, since the dopant spreads its weight over levels that lie well apart.", "split_between": [{"shift_eV": -0.238, "weight_percent": 82}, {"shift_eV": 0.811, "weight_percent": 17}]}, "valence_edge": {"shift_eV": -0.013, "weight_kept_percent": 100, "on_the_dopant_percent": 0.0}}, "LAK, a meta-GGA made for gaps and bonding": {"k_mesh": "3×3×3, through Γ", "spin": "It was run without spin.", "outcome": "Each dopant gives 1 free electron to the host's conduction band, or 4.8×10²⁰ cm⁻³.", "undoped_gap_eV": 1.917, "gap_change_eV": -0.137, "conduction_edge": {"shift_eV": -0.156, "weight_kept_percent": 91, "on_the_dopant_percent": 6.9, "split_between": [{"shift_eV": -0.156, "weight_percent": 91}, {"shift_eV": 1.142, "weight_percent": 8}]}, "valence_edge": {"shift_eV": -0.019, "weight_kept_percent": 99, "on_the_dopant_percent": 0.0}, "free_electrons": {"with_the_dopant": {"fermi_level_above_the_conduction_edge_eV": 0.666, "fermi_level_above_the_valence_edge_eV": 2.445, "absorption_edge's_rise_eV": 0.532, "optical_mass_in_electron_masses": 0.455, "unscreened_plasma_energy_eV": 1.2}, "undoped_in_a_uniform_background": {"gap_change_eV": -0.002, "fermi_level_above_the_conduction_edge_eV": 0.814, "absorption_edge's_rise_eV": 0.815, "optical_mass_in_electron_masses": 0.334, "unscreened_plasma_energy_eV": 1.4}, "undoped_with_rigid_bands": {"fermi_level_above_the_conduction_edge_eV": 0.813, "absorption_edge's_rise_eV": 0.817, "optical_mass_in_electron_masses": 0.334, "unscreened_plasma_energy_eV": 1.4, "states_at_the_fermi_level_per_eV_cm3": 1.1e+21}}, "band_at_the_fermi_surface": {"slope_over_the_undoped_band's": 0.73, "with_only_the_seven_nearest_put_down_to_the_array": 0.75, "with_the_array's_own_slowing": 0.57, "weight_kept_percent": 56, "on_the_dopant_percent": 19.0, "mostly_in_its_shell": "s", "on_the_replaced_atom_when_undoped_percent": 0.9}, "notes": ["The dopant's effect on the Fermi level's depth is uncertain. Against the uniform background it's -0.15 eV by the sampled k-points, but -0.08 eV by the two cells' own k-meshes, of a depth of 0.67 eV.", "The mass with the dopant is rough, and may change much with the cell, since the band keeps only 56% of its weight at the sampled k-points."]}, "no_result": {"HSE06": "It wasn't run in this cell."}, "agreement": "The methods that give one agree on the number of free carriers. At the undoped lattice the gap narrows in r²SCAN and LAK. Against the rigid bands', the optical mass rises in r²SCAN and LAK."}, "run_times": ["PBEsol relaxation of a doped cell in VASP, 12 runs (80 atoms): 266 to 812 s each on 8 vCPUs (AMD EPYC, Intel Xeon).", "r²SCAN relaxation of a doped cell in VASP, 7 runs (80 to 160 atoms): 2,194 to 18,092 s each on 32 vCPUs (AMD EPYC, Intel Xeon).", "r²SCAN bands of the doped cell in VASP (160 atoms): 10,689 s on 32 vCPUs (Intel Xeon).", "r²SCAN bands of the undoped cell in VASP (160 atoms): 5,321 s on 32 vCPUs (Intel Xeon).", "r²SCAN bands of the undoped cell with carriers in a uniform background in VASP (160 atoms): 2,669 s on 32 vCPUs (Intel Xeon).", "TASK bands of the doped cell in VASP (160 atoms): 8,926 s on 32 vCPUs (Intel Xeon).", "TASK bands of the undoped cell in VASP (160 atoms): 5,901 s on 32 vCPUs (AMD EPYC).", "TASK bands of the undoped cell with carriers in a uniform background in VASP (160 atoms): 4,263 s on 32 vCPUs (Intel Xeon).", "LAK bands of the doped cell in VASP (160 atoms): 11,990 s on 32 vCPUs (AMD EPYC).", "LAK bands of the undoped cell in VASP (160 atoms): 6,269 s on 32 vCPUs (AMD EPYC).", "LAK bands of the undoped cell with carriers in a uniform background in VASP (160 atoms): 4,341 s on 32 vCPUs (AMD EPYC).", "r²SCAN stress of the doped cell in VASP (160 atoms): 15,427 s on 32 vCPUs (Intel Xeon).", "r²SCAN stress of the undoped cell in VASP (160 atoms): 5,708 s on 32 vCPUs (Intel Xeon)."]}